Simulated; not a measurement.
{"series": "S adatoms on metals' close-packed faces", "what_changes": "the substrate's metal", "about": "These values are gathered from the members' own records, and the series may have further members that aren't given here. A pair of members is compared in the methods that have both. The methods disagree on it if two put it in opposite orders, each by more than any stated margin, and it's otherwise too close to tell if one is within that margin. Signs are counted likewise. A percentage is null where the mean size is within the margin. Agreement between methods doesn't show that they're right.", "quantities": [{"quantity": "barrier for hopping, in the easiest direction, in eV", "methods_and_checks": ["Plane-wave PAW in the DFT code. Sites and paths were searched on a learned potential that was corrected to each member's first method, and were converged in every semilocal one, while any hybrid's values are single points. A barrier for hopping is the highest saddle on the lowest route that was found from the adatom's lowest site to a copy of it, less that site's energy. On flat faces, mostly of metals, r²SCAN+rVV10's barriers have a median error of 26% against 87 measurements, which misses our mark of 20%."], "members": [{"member": "Mg(0001)", "r²SCAN+rVV10": 0.281, "PBEsol": 0.249, "RPBE": 0.278}, {"member": "Al(111)", "r²SCAN+rVV10": 0.52, "PBEsol": 0.479, "RPBE": 0.461}, {"member": "Ti(0001)", "note": "Its own record lists a doubt.", "PBEsol": 0.244, "r²SCAN+rVV10": 0.179, "RPBE": 0.165}, {"member": "Co(0001)", "RPBE": 0.204, "r²SCAN+rVV10": 0.15}, {"member": "fcc Co(111)", "RPBE": 0.185, "r²SCAN+rVV10": 0.184}, {"member": "Ni(111)", "RPBE": 0.265, "r²SCAN+rVV10": 0.311}, {"member": "Cu(111)", "r²SCAN+rVV10": 0.159, "PBEsol": 0.163, "RPBE": 0.172}, {"member": "Zn(0001)", "r²SCAN+rVV10": 0.388, "PBEsol": 0.351, "RPBE": 0.304}, {"member": "Zr(0001)", "note": "Its own record lists a doubt.", "PBEsol": 0.122, "r²SCAN+rVV10": 0.228, "RPBE": 0.17}, {"member": "Ru(0001)", "note": "Its own record lists a doubt.", "r²SCAN+rVV10": 0.508, "PBEsol": 0.506, "RPBE": 0.464}, {"member": "Rh(111)", "note": "Its own record lists a doubt.", "PBEsol": 0.505, "r²SCAN+rVV10": 0.502, "RPBE": 0.472}, {"member": "Pd(111)", "note": "Its own record lists a doubt.", "PBEsol": 0.394, "r²SCAN+rVV10": 0.379, "RPBE": 0.355}, {"member": "Ag(111)", "r²SCAN+rVV10": 0.184, "PBEsol": 0.207, "RPBE": 0.188}, {"member": "Hf(0001)", "note": "Its own record lists a doubt.", "PBEsol": 0.213, "r²SCAN+rVV10": 0.298, "RPBE": 0.282}, {"member": "Re(0001)", "r²SCAN+rVV10": 0.519, "PBEsol": 0.54, "RPBE": 0.487}, {"member": "Os(0001)", "r²SCAN+rVV10": 0.624, "PBEsol": 0.614, "RPBE": 0.573}, {"member": "Ir(111)", "r²SCAN+rVV10": 0.711, "PBEsol": 0.686, "RPBE": 0.642}, {"member": "Pt(111)", "note": "Its own record lists a doubt.", "r²SCAN+rVV10": 0.764, "PBEsol": 0.728, "RPBE": 0.691}, {"member": "Au(111)", "r²SCAN+rVV10": 0.474, "PBEsol": 0.48, "RPBE": 0.451}], "agreement": {"margin": 0.02, "RPBE against r²SCAN+rVV10": {"on_each_member's_sign": {"agree": 19, "disagree": 0}, "on_each_pair's_order": {"agree": 144, "disagree": 2, "too_close_to_tell": 25}, "mean_difference": -0.0292, "mean_absolute_difference_as_percent_of_the_mean_size": 9.5, "mean_absolute_difference_in_changes_between_members_as_percent_of_their_mean_size": 17.7}, "PBEsol against r²SCAN+rVV10": {"on_each_member's_sign": {"agree": 16, "disagree": 0}, "on_each_pair's_order": {"agree": 103, "disagree": 4, "too_close_to_tell": 13}, "mean_difference": -0.0148, "mean_absolute_difference_as_percent_of_the_mean_size": 7.6, "mean_absolute_difference_in_changes_between_members_as_percent_of_their_mean_size": 21.3}}}, {"quantity": "adsorption energy, in eV", "methods_and_checks": ["Plane-wave PAW in the DFT code. Sites and paths were searched on a learned potential that was corrected to each member's first method, and were converged in every semilocal one, while any hybrid's values are single points. An adsorption energy is from the clean slab and the free atom, and is negative where the atom binds. Against 26 measured adsorption energies of metal atoms, nearly all on metals, r²SCAN+rVV10's median error is 26% (0.53 eV; always guessing the measured median gives 15%), and it binds too strongly in 21. That misses our mark of 10%."], "members": [{"member": "Mg(0001)", "r²SCAN+rVV10": -5.397, "PBEsol": -5.516, "RPBE": -4.926}, {"member": "Al(111)", "r²SCAN+rVV10": -5.212, "PBEsol": -5.433, "RPBE": -4.709}, {"member": "Ti(0001)", "note": "Its own record lists a doubt.", "PBEsol": -7.059, "r²SCAN+rVV10": -6.766, "RPBE": -6.167}, {"member": "Co(0001)", "RPBE": -4.729, "r²SCAN+rVV10": -5.325}, {"member": "fcc Co(111)", "RPBE": -4.727, "r²SCAN+rVV10": -5.482}, {"member": "Ni(111)", "RPBE": -4.764, "r²SCAN+rVV10": -5.492}, {"member": "Cu(111)", "r²SCAN+rVV10": -4.603, "PBEsol": -4.782, "RPBE": -3.938}, {"member": "Zn(0001)", "r²SCAN+rVV10": -4.005, "PBEsol": -4.247, "RPBE": -3.592}, {"member": "Zr(0001)", "note": "Its own record lists a doubt.", "PBEsol": -7.003, "r²SCAN+rVV10": -6.93, "RPBE": -6.276}, {"member": "Ru(0001)", "note": "Its own record lists a doubt.", "r²SCAN+rVV10": -6.033, "PBEsol": -6.299, "RPBE": -5.306}, {"member": "Rh(111)", "note": "Its own record lists a doubt.", "PBEsol": -6.028, "r²SCAN+rVV10": -5.705, "RPBE": -4.999}, {"member": "Pd(111)", "note": "Its own record lists a doubt.", "PBEsol": -5.676, "r²SCAN+rVV10": -5.189, "RPBE": -4.55}, {"member": "Ag(111)", "r²SCAN+rVV10": -3.789, "PBEsol": -4.021, "RPBE": -3.192}, {"member": "Hf(0001)", "note": "Its own record lists a doubt.", "PBEsol": -6.993, "r²SCAN+rVV10": -7.001, "RPBE": -6.273}, {"member": "Re(0001)", "r²SCAN+rVV10": -6.038, "PBEsol": -6.294, "RPBE": -5.326}, {"member": "Os(0001)", "r²SCAN+rVV10": -5.984, "PBEsol": -6.259, "RPBE": -5.275}, {"member": "Ir(111)", "r²SCAN+rVV10": -5.569, "PBEsol": -5.836, "RPBE": -4.836}, {"member": "Pt(111)", "note": "Its own record lists a doubt.", "r²SCAN+rVV10": -5.405, "PBEsol": -5.635, "RPBE": -4.672}, {"member": "Au(111)", "r²SCAN+rVV10": -3.891, "PBEsol": -4.199, "RPBE": -3.3}], "agreement": {"margin": 0.02, "all methods": {"on_each_member's_sign": {"agree": 19, "disagree": 0}, "on_each_pair's_order": {"agree": 154, "disagree": 11, "too_close_to_tell": 6}}, "RPBE against r²SCAN+rVV10": {"on_each_member's_sign": {"agree": 19, "disagree": 0}, "on_each_pair's_order": {"agree": 159, "disagree": 5, "too_close_to_tell": 7}, "mean_difference": 0.645, "mean_absolute_difference_as_percent_of_the_mean_size": 11.8, "mean_absolute_difference_in_changes_between_members_as_percent_of_their_mean_size": 10.3}, "PBEsol against r²SCAN+rVV10": {"on_each_member's_sign": {"agree": 16, "disagree": 0}, "on_each_pair's_order": {"agree": 112, "disagree": 5, "too_close_to_tell": 3}, "mean_difference": -0.235, "mean_absolute_difference_as_percent_of_the_mean_size": 4.3, "mean_absolute_difference_in_changes_between_members_as_percent_of_their_mean_size": 10.2}}}]}